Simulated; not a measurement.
{"formula": "ThNBr", "space_group": "P4/nmm", "property": "infrared spectrum", "method": {"name": "r²SCAN+rVV10, from the harmonic vibrations at Γ and the Born charges, with the response to a field in r²SCAN", "program": "dft", "known_error": "In our tests of r²SCAN on 200 measured infrared and Raman lines of 41 crystals, half of the frequencies were within 1.6% and nine in ten within 7%, soft ones worst, but no intensity was compared with a measurement."}, "notes": ["By symmetry, the optical modes are 2A1g + B1g + 3Eg, seen in Raman spectra alone; and 2A2u + 2Eu, seen in infrared spectra alone.", "Only a few kinds of bond are examined in naming a mode's motion, so it may also stretch others.", "The lines are at their harmonic, transverse frequencies. Stability away from Γ wasn't calculated. Intensities are areas, averaged over directions and for a mole of the formula as it's written. A relative one has the largest as 100, and is null where symmetry forbids the line. Brackets give the direction of the field that is absorbed. Only the main shares of the kinetic energy are given.", "The values leave out spin–orbit coupling.", "The remaining notes are on the crystal's structure and ground state.", "The gap in r²SCAN+rVV10 is typically 20 to 30% too narrow, by our tests."], "caution": "The crystal's structure or ground state is in some doubt; see the notes after the results.", "values": {"infrared_active_lines": 4, "strongest_line_cm-1": 366, "its_intensity_km_per_mol": 2894, "total_intensity_km_per_mol": 3599, "highest_polar_longitudinal_frequency_cm-1": 630, "lines": [{"frequency_cm-1": 79, "symmetry": "Eu (⊥ c)", "relative_intensity": 5, "raman_active": false, "kinetic_energy": "Br 75%, Th 25%"}, {"frequency_cm-1": 104, "symmetry": "A2u (∥ c)", "relative_intensity": 2, "raman_active": false, "kinetic_energy": "Br 75%, Th 25%"}, {"frequency_cm-1": 111, "symmetry": "Eg", "relative_intensity": null, "raman_active": true, "kinetic_energy": "Th 66%, Br 34%"}, {"frequency_cm-1": 121, "symmetry": "Eg", "relative_intensity": null, "raman_active": true, "kinetic_energy": "Br 66%, Th 34%"}, {"frequency_cm-1": 131, "symmetry": "A1g", "relative_intensity": null, "raman_active": true, "kinetic_energy": "Br 87%"}, {"frequency_cm-1": 184, "symmetry": "A1g", "relative_intensity": null, "raman_active": true, "kinetic_energy": "Th 87%"}, {"frequency_cm-1": 366, "symmetry": "Eu (⊥ c)", "relative_intensity": 100, "raman_active": false, "kinetic_energy": "N 95%", "motion": "stretches Th–N"}, {"frequency_cm-1": 388, "symmetry": "B1g", "relative_intensity": null, "raman_active": true, "kinetic_energy": "N 100%", "motion": "stretches Th–N"}, {"frequency_cm-1": 544, "symmetry": "Eg", "relative_intensity": null, "raman_active": true, "kinetic_energy": "N 100%", "motion": "stretches Th–N"}, {"frequency_cm-1": 566, "symmetry": "A2u (∥ c)", "relative_intensity": 17, "raman_active": false, "kinetic_energy": "N 96%", "motion": "stretches Th–N"}]}, "structure": {"origin_choice": 2, "cell": {"a": 4.093, "c": 7.585}, "sites": [["Th", "2c", 0.25, 0.25, 0.1514], ["N", "2a", 0.75, 0.25, 0], ["Br", "2c", 0.25, 0.25, 0.6334]], "relaxed_in": "r²SCAN+rVV10", "starting_structure": "a calculated one from the Materials Project"}, "ground_state": {"method": "r²SCAN+rVV10", "program": "dft", "energy_above_hull_meV_per_atom": 0, "magnetic_order": "none"}, "notes_on_the_results": {"notes": ["The Born charges, as means over directions and each element's atoms, are 5.33 for Th, −3.78 for N and −1.55 for Br. A line's dipole needn't follow from the mean Born charges, since their principal values run from 4.07 to 5.96 for Th and from −4.39 to −2.56 for N.", "The remaining notes are on the crystal's structure and ground state.", "The crystal's strongest bonds, judged by their lengths, formed layers before its relaxation, and now form a three-dimensional network."]}, "run_times": {"this_property": ["r²SCAN+rVV10 finite-difference Γ-point phonons with their ground state (6 atoms, 64 k-points): 68 s on 4 vCPUs (Intel Xeon).", "r²SCAN DFPT permittivity and Born charges with their ground state (6 atoms, 64 k-points, further k-points of its own for the field's response): 13 s on 4 vCPUs (AMD EPYC).", "Together these used 5.4 vCPU-minutes."]}}